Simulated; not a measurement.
{"formula": "La2ZnGa3", "space_group": "Fmmm", "property": "electric field gradients and quadrupole couplings", "method": {"name": "r²SCAN", "program": "dft", "known_error": "In our tests on 74 crystals, none a known magnet or with a U, 83 quadrupole couplings lay typically 10% from the measured ones, but small ones can be far off, and in four salts with nearly degenerate d orbitals Fe's Mössbauer splittings were mostly 1.6 to 3 times too large."}, "notes": ["The gradients are for atoms at rest. Vzz is the tensor's principal value of largest size. A coupling is the size of eQVzz/h, for the isotope's tabulated quadrupole moment Q (Stone, IAEA, INDC(NDS)-0833, 2021). A site's number counts its element's sites in the structure's order.", "The gradients are those of the magnetic state, whose order, uneven filling of the orbitals or slight distortion can give a site a gradient or an asymmetry that the structure's symmetry forbids. Where it makes a site's atoms differ, the largest is given. An NQR line leaves out the hyperfine field of that order, which would split it."], "caution": "Some of these results are doubtful; see the notes after them.", "values": {"sites": {"La1": {"Vzz_1e21_V_per_m2": -1.54, "asymmetry": 0.57, "isotope": "139La", "quadrupole_coupling_size_MHz": 7.69, "highest_NQR_line_MHz": 1.59}, "La2": {"Vzz_1e21_V_per_m2": -2.78, "asymmetry": 0.28, "isotope": "139La", "quadrupole_coupling_size_MHz": 13.9, "highest_NQR_line_MHz": 2.95}, "Zn": {"Vzz_1e21_V_per_m2": 5.46, "asymmetry": 0.07, "isotope": "67Zn", "quadrupole_coupling_size_MHz": 16.1, "highest_NQR_line_MHz": 4.83}, "Ga1": {"Vzz_1e21_V_per_m2": 0.86, "asymmetry": 1.0, "isotope": "69Ga", "quadrupole_coupling_size_MHz": 3.56, "highest_NQR_line_MHz": 2.05}, "Ga2": {"Vzz_1e21_V_per_m2": -1.35, "asymmetry": 0.25, "Vzz_axis": "towards a neighbouring Zn", "isotope": "69Ga", "quadrupole_coupling_size_MHz": 5.59, "highest_NQR_line_MHz": 2.82}}}, "structure": {"cell": {"a": 8.858, "b": 8.661, "c": 14.965}, "sites": [["La", "8f", 0.25, 0.25, 0.25], ["La", "8g", 0.2487, 0, 0], ["Zn", "8i", 0, 0, 0.3332], ["Ga", "8i", 0, 0, 0.1669], ["Ga", "16m", 0, 0.2494, 0.4165]], "relaxed_in": "r²SCAN", "starting_structure": "a guess, made by putting other elements into a known structure and scaling its cell"}, "ground_state": {"method": "r²SCAN", "program": "dft", "energy_above_hull_meV_per_atom": 17, "magnetic_order": "ferromagnetic"}, "notes_on_the_results": {"notes": ["At Ga1, a coarser mesh of k-points changes the gradient by 14%.", "At Ga2, a coarser mesh of k-points changes the gradient by 10%.", "By Löwdin's projections, Ga1's p orbital along the axis of Vzz holds 0.77 electrons, and the two across it 0.91 each on average; Ga2's p orbital along the axis of Vzz holds 0.91 electrons, and the two across it 0.83 each on average. These counts move charge from anions to cations, so they compare only between sites with like neighbours, and to about 0.03 electron. In our tests an imbalance of under 0.2 electron followed the gradient poorly.", "At La1, La2 and Zn, a coarser mesh of k-points may change the gradient by up to a quarter, or by 0.04 × 10²¹ V/m² where it is small.", "Where the asymmetry is near 1, Vzz's sign and axis say little.", "The remaining notes are on the crystal's structure and ground state.", "The crystal's relaxation moved far from the starting structure.", "DFT often gives a metal weak moments that the real one lacks, so this one's may not be real."]}, "run_times": {"this_property": ["r²SCAN single point with electric field gradients, 2 runs (12 atoms, spin-polarised): 71 s (360 k-points) and 2.9 min (720 k-points) on 16 vCPUs (Intel Xeon).", "r²SCAN single point (12 atoms, 360 k-points, spin-polarised): 98 s on 16 vCPUs (Intel Xeon).", "Together these used 91 vCPU-minutes."]}}